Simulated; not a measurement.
{"formula": "C28H36S2", "space_group": "P-1", "property": "refractive index and optical absorption", "method": {"name": "r²SCAN+rVV10 by independent particles, moved to HSE06's gap, without excitons, local fields, phonons or spin–orbit coupling", "program": "dft", "known_error": "In our tests on three crystals of molecules or rare-gas atoms the refractive index was 6 to 9% too high, partly because their relaxed cells are denser than the measured ones."}, "notes": ["Local fields, which are strong in a molecule or a molecular ion, would lower the index most along its bonds, and can halve the birefringence.", "The onsets rest on HSE06's gap, which is too narrow in such crystals, and leave out excitons, which lower a real edge and so take back much of that error, or reverse it. In our two tests, that gap lay 0.3 and 0.4 eV above the measured edge of absorption.", "Coordinates of k are in the reciprocal axes of the conventional cell.", "The remaining notes are on the crystal's structure and ground state.", "In a crystal of molecules, the gap in r²SCAN+rVV10 was typically 35 to 45% narrower than by G₀W₀ in our tests."], "values": {"refractive_index_at_long_wavelengths": 1.83, "electronic_permittivity": 3.34, "refractive_index_at_589_nm": 1.9, "refractive_index_at_589_nm_by_polarisation": {"at 40° from b": 1.61, "at 16° from c": 1.93, "at 46° from a": 2.13}, "birefringence_at_long_wavelengths": 0.411, "birefringence_at_589_nm": 0.522, "abbe_number": 13, "onset_of_direct_absorption_at_1_per_μm_eV": 3.58, "onset_above_band_gap_eV": 0.12, "onset_of_direct_absorption_at_10_per_μm_eV": 3.67, "direct_absorption_at_589_nm_per_μm": 0, "efficiency_of_an_ideal_solar_cell_0.5_μm_thick_by_direct_absorption_percent": 0.9}, "structure": {"cell": {"a": 5.965, "b": 9.116, "c": 11.465, "alpha": 67.35, "beta": 77.19, "gamma": 80.99}, "sites": [["C", "2i", 0.0423, 0.2544, 0.4654], ["C", "2i", 0.0616, 0.7281, 0.1922], ["C", "2i", 0.0874, 0.2045, 0.8925], ["C", "2i", 0.112, 0.1988, 0.3521], ["C", "2i", 0.1754, 0.6324, 0.5435], ["C", "2i", 0.2405, 0.6296, 0.0297], ["C", "2i", 0.2508, 0.6323, 0.15], ["C", "2i", 0.303, 0.0987, 0.8839], ["C", "2i", 0.3317, 0.0876, 0.3579], ["C", "2i", 0.3761, 0.071, 0.7576], ["C", "2i", 0.3978, 0.54, 0.8459], ["C", "2i", 0.4037, 0.0394, 0.2409], ["C", "2i", 0.408, 0.5435, 0.9672], ["C", "2i", 0.4374, 0.5454, 0.2115], ["H", "2i", 0.03, 0.861, 0.653], ["H", "2i", 0.0178, 0.1501, 0.5549], ["H", "2i", 0.0368, 0.7451, 0.2827], ["H", "2i", 0.1362, 0.3033, 0.2627], ["H", "2i", 0.1851, 0.3133, 0.4703], ["H", "2i", 0.1527, 0.5275, 0.6321], ["H", "2i", 0.2201, 0.5904, 0.4633], ["H", "2i", 0.238, 0.0179, 0.7419], ["H", "2i", 0.2537, 0.6051, 0.7991], ["H", "2i", 0.281, 0.9832, 0.963], ["H", "2i", 0.2631, 0.9824, 0.2314], ["H", "2i", 0.3227, 0.6907, 0.5434], ["H", "2i", 0.3086, 0.9812, 0.4458], ["H", "2i", 0.4014, 0.1851, 0.6772], ["H", "2i", 0.4432, 0.1491, 0.9003], ["H", "2i", 0.4279, 0.1477, 0.1546], ["H", "2i", 0.4509, 0.5481, 0.3034], ["H", "2i", 0.4716, 0.1473, 0.365], ["S", "2i", 0.0007, 0.7435, 0.9725]], "relaxed_in": "r²SCAN+rVV10", "starting_structure": "a measured one from the Crystallography Open Database"}, "ground_state": {"method": "r²SCAN+rVV10", "program": "dft", "energy_above_hull_meV_per_atom": 75, "magnetic_order": "none"}, "notes_on_the_results": {"notes": ["Every transition is moved up by 0.64 eV, which makes the least direct gap 3.58 eV, as in HSE06. The band gap in HSE06 is 3.46 eV, and without phonons nothing is absorbed between the two.", "The transition across r²SCAN+rVV10's least direct gap, at the zone-boundary point k = (0, 0.5, 0), is weak: its Kane energy 2|p|²/m is 0.37 eV, as a mean over polarisations. The first transition at that point whose mean Kane energy is 1 eV or more lies 0.36 eV higher. But absorption is strong just above that gap, so the transition across the least direct gap doesn't describe the edge.", "Some polarisation reaches 1 per μm at 3.58 eV, and each has done so by 5.37 eV. But they don't all reach it at once until 5.57 eV.", "Up to 11 eV, the mean ε₂, smoothed by 0.1 eV, has peaks of 5.0 at 4.1 eV, 2.1 at 5.9 eV, 2.1 at 6.4 eV and 0.88 at 6.9 eV."]}, "run_times": {"this_property": ["HSE06 single point with band energies (66 atoms, 24 k-points, bands at 7 k-points): 38 s on 32 vCPUs (Intel Xeon).", "r²SCAN+rVV10 single point with independent-particle optics (66 atoms, 30 k-points, 226 bands, k·p interpolation between the k-points): 1.8 min on 16 vCPUs (Intel Xeon).", "r²SCAN+rVV10 single point with independent-particle optics (66 atoms, 30 k-points, 1 k-point for the optics, 89 empty bands): 43 s on 16 vCPUs (Intel Xeon).", "Together these used 60 vCPU-minutes."]}}